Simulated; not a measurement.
{"series": "recombinative desorption, as the reaction changes (crystal: Si; face: (001)-2×1; cover of the other sites: H; site: two neighbouring top atoms that aren't dimerised; top layers: with its top two layers of Ge)", "what_changes": "the reaction", "about": "These values are gathered from the members' own records, and the series may have further members that aren't given here. A pair of members is compared in the methods that have both. The methods disagree on it if two put it in opposite orders, each by more than any stated margin, and it's otherwise too close to tell if one is within that margin. Signs are counted likewise. A percentage is null where the mean size is within the margin. Agreement between methods doesn't show that they're right.", "quantities": [{"quantity": "the reaction energy, in eV", "methods_and_checks": [{"for": ["Cl* + H* → HCl(g), with one atom from each of two neighbouring top atoms that aren't dimerised (GeH–Cl and GeH–H)"], "about": "Plane-wave PAW DFT on slabs in the DFT code, with no zero-point terms. A learned potential proposed the structures, r²SCAN+rVV10 converged them, and any other method is a single point on those. This sort of step missed our check against measurements. Against 6 measured barriers to the desorption of H₂ from Si, Ge and diamond, and of HCl and HBr from Ge, with zero-point terms added and the lowest of our mechanisms for each, r²SCAN+rVV10 was off by 0.33 eV on average (15% of their mean size), and too high in 4. On the same structures the error was 0.34 eV (15%) in HSE06-D3(BJ), 0.43 eV (19%) in rev-vdW-DF2, 0.49 eV (21%) in RPBE. Of 8 differences over 0.3 eV between those cases, r²SCAN+rVV10 had the right sign in 8, and was off by 0.63 eV (39%) on average. Most of the references rest on desorption peaks with an assumed prefactor, and are uncertain by about 15%. The largest misses, on diamond, are each for one mechanism. RPBE has no dispersion term, so can put a state that dispersion binds, as it does a large adsorbed molecule, far too high. The methods' agreement is therefore also counted without it."}, {"for": ["H* + H* → H₂(g), with one atom from each of two neighbouring top atoms that aren't dimerised (GeH–H and GeH–H)"], "about": "Plane-wave PAW DFT on slabs in the DFT code, with no zero-point terms. A learned potential proposed the structures, r²SCAN+rVV10 converged them, and any other method is a single point on those. This sort of step missed our check against measurements. Against 6 measured barriers to the desorption of H₂ from Si, Ge and diamond, and of HCl and HBr from Ge, with zero-point terms added and the lowest of our mechanisms for each, r²SCAN+rVV10 was off by 0.33 eV on average (15% of their mean size), and too high in 4. On the same structures the error was 0.34 eV (15%) in HSE06-D3(BJ), 0.43 eV (19%) in rev-vdW-DF2, 0.49 eV (21%) in RPBE. Of 8 differences over 0.3 eV between those cases, r²SCAN+rVV10 had the right sign in 8, and was off by 0.63 eV (39%) on average. Most of the references rest on desorption peaks with an assumed prefactor, and are uncertain by about 15%. The largest misses, on diamond, are each for one mechanism. RPBE has no dispersion term, so can put a state that dispersion binds, as it does a large adsorbed molecule, far too high. The methods' agreement is therefore also counted without it. A value “on a cluster” is a hybrid's on the slab, corrected to the named method on a cluster that is cut from it, and so isn't independent of that hybrid's."}], "members": [{"member": "Cl* + H* → HCl(g), with one atom from each of two neighbouring top atoms that aren't dimerised (GeH–Cl and GeH–H)", "r²SCAN+rVV10": 0.5, "HSE06-D3(BJ)": 0.52, "rev-vdW-DF2": 0.44, "RPBE": 0.02, "ωB97M-V": 0.53}, {"member": "H* + H* → H₂(g), with one atom from each of two neighbouring top atoms that aren't dimerised (GeH–H and GeH–H)", "r²SCAN+rVV10": -0.05, "HSE06-D3(BJ)": -0.01, "rev-vdW-DF2": -0.13, "RPBE": -0.35, "ωB97M-V on a cluster": 0.03}], "agreement": {"margin": 0.03, "all methods but RPBE and ωB97M-V on a cluster": {"on_each_member's_sign": {"agree": 1, "disagree": 0, "too_close_to_tell": 1}, "on_each_pair's_order": {"agree": 1, "disagree": 0}}, "all methods": {"on_each_member's_sign": {"agree": 0, "disagree": 0, "too_close_to_tell": 2}, "on_each_pair's_order": {"agree": 1, "disagree": 0}}, "HSE06-D3(BJ) against r²SCAN+rVV10": {"on_each_member's_sign": {"agree": 1, "disagree": 0, "too_close_to_tell": 1}, "on_each_pair's_order": {"agree": 1, "disagree": 0}, "mean_difference": 0.03, "mean_absolute_difference_as_percent_of_the_mean_size": 10.9, "mean_absolute_difference_in_changes_between_members_as_percent_of_their_mean_size": 3.6}, "rev-vdW-DF2 against r²SCAN+rVV10": {"on_each_member's_sign": {"agree": 2, "disagree": 0}, "on_each_pair's_order": {"agree": 1, "disagree": 0}, "mean_difference": -0.07, "mean_absolute_difference_as_percent_of_the_mean_size": 25.5, "mean_absolute_difference_in_changes_between_members_as_percent_of_their_mean_size": 3.6}, "RPBE against r²SCAN+rVV10": {"on_each_member's_sign": {"agree": 1, "disagree": 0, "too_close_to_tell": 1}, "on_each_pair's_order": {"agree": 1, "disagree": 0}, "mean_difference": -0.39, "mean_absolute_difference_as_percent_of_the_mean_size": 141.8, "mean_absolute_difference_in_changes_between_members_as_percent_of_their_mean_size": 32.7}}}]}